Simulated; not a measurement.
{"formula": "C6H4BO2Cl", "space_group": "C2/c", "property": "band gap", "method": {"name": "HSE06, without phonons or spin–orbit coupling, but for the values that name the coupling", "program": "dft", "known_error": "In our tests on crystals of molecules or rare-gas atoms, HSE06's gap was 2 to 4.6 eV narrower than our G₀W₀'s and 3.8 narrower than one measured band gap, though 0.3 above one edge of absorption."}, "notes": ["HSE06's band edges were sought on its k-mesh, at points where the ground state's bands lie at or near their edges, and where its own levels pointed to a narrower gap. So a place that symmetry doesn't fix is usually taken from those bands, and is only rough.", "Coordinates of k are in the reciprocal axes of the conventional cell."], "structure": {"cell": {"a": 10.422, "b": 9.688, "c": 6.993, "beta": 119.85}, "sites": [["C", "8f", 0.0714, 0.0145, 0.2661], ["C", "8f", 0.0712, 0.2287, 0.7645], ["C", "8f", 0.1462, 0.1057, 0.7811], ["H", "8f", 0.1267, 0.3253, 0.7758], ["H", "8f", 0.2568, 0.105, 0.804], ["B", "4e", 0, 0.2273, 0.25], ["O", "8f", 0.1185, 0.149, 0.2778], ["Cl", "4e", 0, 0.407, 0.25]], "relaxed_in": "r²SCAN+rVV10", "starting_structure": "a measured one from the Crystallography Open Database"}, "values": {"band_gap_eV": 4.51, "gap_type": "indirect", "valence_top_at": "Γ", "conduction_bottom_at": "near k = (0.47, 0, −0.33)", "least_direct_gap_eV": 4.54, "least_direct_gap_at": "Γ", "band_gap_with_spin_orbit_eV": 4.51}, "ground_state": {"method": "r²SCAN+rVV10", "program": "dft", "energy_above_hull_meV_per_atom": 235, "band_gap_eV": 3.76, "magnetic_order": "none"}, "notes_on_the_results": {"notes": ["Spin–orbit coupling doesn't change the gap in r²SCAN on this structure, and so is taken not to change HSE06's.", "The remaining notes are on the crystal's structure and ground state.", "Its volume ends 6% smaller than in the measured structure from which it began. The calculation leaves out thermal and zero-point expansion."]}, "run_times": {"this_property": ["HSE06 single point with band energies (28 atoms, 18 k-points, bands at 5 k-points): 14 s on 16 vCPUs (AMD EPYC).", "r²SCAN single point (28 atoms, 36 k-points): 9 s on 4 vCPUs (Intel Xeon).", "r²SCAN single point (28 atoms, 120 k-points): 7 s on 16 vCPUs (AMD EPYC).", "r²SCAN single point with band energies, 3 runs (28 atoms, 36 k-points): from 5 s (bands at 15 k-points) to 9 s (bands at 76 k-points) on 16 vCPUs (AMD EPYC), summing to 20 s.", "r²SCAN+SOC single point with band energies (28 atoms, 36 k-points, with a search for the band edges over many further k-points): 9 s on 16 vCPUs (AMD EPYC).", "Together these used 14 vCPU-minutes.", "Of these, the runs added for a study of the band edges with spin–orbit coupling (methods run: r²SCAN, r²SCAN+SOC) used 10 vCPU-minutes.", "A calculation may also rest on runs that weren't added for it."]}}